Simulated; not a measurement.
{"what": "The passage of one Ag atom through monolayer 1H-MoSe₂ with a vacancy of one Mo and three of its Se neighbours (cut from the upper face).", "series": ["Metals through monolayer 1H-MoSe₂ with a vacancy of one Mo and three of its Se neighbours (cut from the upper face) (the metal changes)", "Ag through openings in monolayer 1H-MoSe₂ (the opening changes)"], "method": "Plane-wave PAW DFT in our DFT code, with a smooth cutoff about 450 eV, Gaussian smearing of 0.01 eV, a dipole correction and a search for lower electronic states at each minimum and top. Structures, and every value that names no other method, are from r²SCAN+rVV10 on Γ alone, at its own lattice constant. The values of HSE06+rVV10, rev-vdW-DF2, RPBE are single points at those structures, and not their own minima or saddles. HSE06's rVV10 has our DFT code's own fitted damping. RPBE has no dispersion. Each value under energies includes the change that r²SCAN+rVV10 gave on a Γ-centred 3×3 k-mesh. The periodic cell is neutral, with one guest, and the sheet free-standing, with no substrate, metal film or field. Energies are static, with no zero-point or thermal terms, and with collinear spin and no spin–orbit coupling.", "search": "The learned potential PET-MAD-S 1.6 proposed the structures: it dropped the atom on up to ten spots of each face (or of one, where they're alike) and put it at 16 random places in the sheet, all within 2.5 Å of the defect's middle. The minima and tops given here were then relaxed in r²SCAN+rVV10, with every atom free and the cell fixed, the tops by a climbing elastic band. The atom was also dropped into the widest channel, and straight over the potential's best landing, in r²SCAN+rVV10 itself. The path is the lowest over all those hops, which may be joined through copies by symmetry. Hops that looked far lower than the highest weren't climbed. No path was tried on which the atom stays behind in place of one of the sheet's, so a lower route may exist.", "lab_check": "The barriers are unchecked, as we found no measured one for a metal's passage through a known opening. Against related measurements, mostly on supported sheets or bulk crystals, r²SCAN+rVV10 missed two of our marks. Taking a top under the free atom's energy plus 0.3 eV as passable, it gave 4 of 5 reported outcomes (3 of them inferred with DFT's help), but not the only one that was blocked, Au at bilayer silica. For K on graphene it gave a binding 46% (0.46 eV) stronger, and a height just over 7% lower, than those on graphite, against marks of 25% and 7%. It met our marks on 6 bond lengths in graphene's holes (1.2% off on average; 4 are EXAFS fits of N-doped carbon powders) and on adatoms' sites and magnetism (5 of 6 right, but not Co's site).", "known_errors": "The search can miss a lower path or minimum. A second one, with other random starts and twice the effort, moved 5 of 58 random cases' barriers by over 0.1 eV: one down by 0.4 eV (53%), and four up by 8 to 14%. Another learned potential led DFT to a barrier over 0.1 eV lower in 2 of 27 (by 4 to 5%), and to such a deeper minimum in 1 of 28 (by 7% of its binding). Cells about twice as large moved 10 barriers by 0.05 eV on average (1.5% of their mean, but 45% of the smallest), and their binding energies by up to 7%, though the cases that depend most on the k-mesh weren't among them. In 4 cases VASP, on the same structures, differed by up to 0.02 eV in the barrier (at most 8%) and up to 0.13 eV in the binding energy (29% of that one).", "definitions": "A minimum counts if the guest has pulled none of the sheet's atoms from its place and lies within 3.3 Å of the defect's axis, or else only where no other was found. A landing is the lowest such one that an atom dropped from that side relaxed into, which can lie within the sheet, or at which the proposed paths stopped at over 2.2 Å from the middle on that side, if the way from there has the same top. A barrier is the path's top over that landing, so it leaves out the energy to get away again afterwards. The binding energy is the free atom's and the empty sheet's, less that of the deepest minimum that counts, which needn't lie on the path. A height is over the sheet's middle plane, as that lies about the atom. The solid metal is fcc Ag.", "empty_sheet": {"cell": "Mo26Se51", "unstrained_lattice_constant_A": 3.304, "faces_are_alike": false, "widest_straight_channel_radius_to_the_nuclei_A": 1.8, "cell_moment_muB": {"r²SCAN+rVV10": 0.0, "HSE06+rVV10": 0.0, "rev-vdW-DF2": 0.0, "RPBE": 0.0}, "highest_filled_and_lowest_empty_level_from_the_upper_vacuum_eV": {"r²SCAN+rVV10": [-5.38, -4.5], "HSE06+rVV10": [-5.7, -4.41]}, "about": "This is the lowest form that was found from starts near the plain cut. One whose atoms have hopped to other sites could be lower.", "largest_move_as_the_opening_relaxed_A": 2.61, "rebuilt": "Its lowest form that was found, which is used here, has moved one Se from a height of -1.7 to 0.9 Å."}, "free_atom_moment_muB": {"r²SCAN+rVV10": 1.0, "HSE06+rVV10": 1.0, "rev-vdW-DF2": 1.0, "RPBE": 1.0}, "outcome": "In r²SCAN+rVV10 the opening holds the atom 1.9 eV more tightly than the perfect sheet does, so getting away costs more than passing.", "energies": {"barrier_from_above_eV": {"r²SCAN+rVV10": 0.2, "HSE06+rVV10": 0.14, "rev-vdW-DF2": 0.23, "RPBE": 0.25}, "barrier_from_below_eV": {"r²SCAN+rVV10": 0.11, "HSE06+rVV10": 0.06, "rev-vdW-DF2": 0.13, "RPBE": 0.14}, "binding_energy_eV": {"r²SCAN+rVV10": 2.77, "HSE06+rVV10": 2.81, "rev-vdW-DF2": 2.35, "RPBE": 1.62}, "top_over_the_free_atom_eV": {"r²SCAN+rVV10": -2.5, "HSE06+rVV10": -2.47, "rev-vdW-DF2": -2.12, "RPBE": -1.34}, "top_over_the_deepest_minimum_eV": {"r²SCAN+rVV10": 0.27, "HSE06+rVV10": 0.34, "rev-vdW-DF2": 0.24, "RPBE": 0.28}, "deepest_minimum_over_the_solid_metal_eV": {"r²SCAN+rVV10": 0.4}, "top_over_the_solid_metal_eV": {"r²SCAN+rVV10": 0.67}, "deepest_minimum_over_an_adatom_on_the_perfect_sheet_eV": {"r²SCAN+rVV10": -1.92, "HSE06+rVV10": -2.08, "rev-vdW-DF2": -1.66, "RPBE": -1.46}, "top_over_an_adatom_on_the_perfect_sheet_eV": {"r²SCAN+rVV10": -1.65, "HSE06+rVV10": -1.74, "rev-vdW-DF2": -1.42, "RPBE": -1.18}}, "agreement": {"barrier_from_above": "The 4 functionals span 0.11 eV (55% of r²SCAN+rVV10's value), and agree on the sign.", "binding_energy": "The 4 functionals span 1.19 eV (43% of r²SCAN+rVV10's value), and agree on the sign.", "top_over_the_free_atom": "The 4 functionals span 1.16 eV (46% of r²SCAN+rVV10's value), and agree on the sign."}, "landing_from_above": {"height_A": 1.52, "nearest_neighbours_A": {"Se": [2.64], "Mo": [2.73, 2.83]}, "guest_hirshfeld_moment_muB": 0.02, "guest_bader_charge_e": 0.13, "largest_move_of_a_sheet_atom_A": 0.44, "cell_moment_muB": {"r²SCAN+rVV10": 1.0, "HSE06+rVV10": 1.0, "rev-vdW-DF2": 1.0, "RPBE": 1.0}, "highest_filled_and_lowest_empty_level_from_the_upper_vacuum_eV": {"r²SCAN+rVV10": [-5.19, -4.68], "HSE06+rVV10": [-5.52, -4.51]}}, "landing_from_below": {"height_A": -2.02, "nearest_neighbours_A": {"Se": [2.74, 2.74], "Mo": [2.79, 2.79]}, "guest_hirshfeld_moment_muB": 0.03, "guest_bader_charge_e": 0.16, "largest_move_of_a_sheet_atom_A": 0.47, "cell_moment_muB": {"r²SCAN+rVV10": 1.0, "HSE06+rVV10": 1.0, "rev-vdW-DF2": 1.0, "RPBE": 1.0}, "highest_filled_and_lowest_empty_level_from_the_upper_vacuum_eV": {"r²SCAN+rVV10": [-5.26, -4.83], "HSE06+rVV10": [-5.59, -4.65]}}, "deepest_minimum": {"height_A": -0.28, "nearest_neighbours_A": {"Se": [2.47, 2.53, 2.53], "Mo": [3.13, 3.18]}, "guest_hirshfeld_moment_muB": 0.04, "guest_bader_charge_e": 0.15, "largest_move_of_a_sheet_atom_A": 0.89, "cell_moment_muB": {"r²SCAN+rVV10": 1.0, "HSE06+rVV10": 1.0, "rev-vdW-DF2": 1.0, "RPBE": 1.0}, "highest_filled_and_lowest_empty_level_from_the_upper_vacuum_eV": {"r²SCAN+rVV10": [-5.31, -5.03], "HSE06+rVV10": [-5.53, -4.89]}}, "top_of_the_path": {"height_A": -1.3, "nearest_neighbours_A": {"Se": [2.57, 2.58, 2.63], "Mo": [2.79, 2.8]}, "guest_hirshfeld_moment_muB": 0.06, "guest_bader_charge_e": 0.13, "largest_move_of_a_sheet_atom_A": 0.63, "cell_moment_muB": {"r²SCAN+rVV10": 1.0, "HSE06+rVV10": 1.0, "rev-vdW-DF2": 1.0, "RPBE": 1.0}, "highest_filled_and_lowest_empty_level_from_the_upper_vacuum_eV": {"r²SCAN+rVV10": [-5.27, -4.88], "HSE06+rVV10": [-5.58, -4.73]}, "energy_of_bending_the_sheet_alone_eV": 0.74}, "path": {"about": "From above to below, in r²SCAN+rVV10, without the finer mesh. Energies count from the landing from above, and the images' include the smearing's entropy.", "steps": [{"minimum_eV": 0.0, "height_A": 1.52, "nearest_neighbours_A": {"Se": [2.64], "Mo": [2.73, 2.83]}}, {"hop": "climbed", "top_eV": 0.09, "images_height_A": [1.52, 1.26, 0.88, 0.67, 0.5, 0.2, 0.01, -0.14, -0.28], "images_eV": [0.0, 0.02, 0.08, 0.09, 0.08, 0.02, -0.03, -0.06, -0.07], "images_cell_moment_muB": [1.0, 1.0, 1.0, 1.0, 1.0, 1.0, 1.0, 1.0, 1.0]}, {"minimum_eV": -0.07, "height_A": -0.28, "nearest_neighbours_A": {"Se": [2.47, 2.53, 2.53], "Mo": [3.13, 3.18]}}, {"hop": "climbed", "top_eV": 0.21, "images_height_A": [-0.28, -0.76, -1.3, -1.69, -2.02], "images_eV": [-0.07, 0.05, 0.21, 0.15, 0.09], "images_cell_moment_muB": [1.0, 1.0, 1.0, 1.0, 1.0]}, {"minimum_eV": 0.09, "height_A": -2.02, "nearest_neighbours_A": {"Se": [2.74, 2.74], "Mo": [2.79, 2.79]}}], "crosses_this_far_from_the_axis_A": 0.4}, "structures": {"about": "Cartesian positions in Å, from r²SCAN+rVV10, of the guest and of 24 of the sheet's atoms about its way.", "cell": [[14.866, 8.583, 0.0], [-14.866, 8.583, 0.0], [0.0, 0.0, 17.0]], "empty": ["Mo 3.38 0.04 -0.09", "Se 4.93 -0.96 1.61", "Se 4.98 -0.91 -1.74", "Se -3.30 1.85 1.64", "Se -3.29 1.95 -1.73", "Se 1.49 -0.78 -1.33", "Mo -1.69 2.83 -0.02", "Se 0.00 1.38 0.90", "Se -1.67 4.69 1.64", "Se -1.63 4.73 -1.67", "Mo 1.69 2.83 -0.02", "Se 3.30 1.85 1.64", "Se 3.29 1.95 -1.73", "Mo 0.00 5.66 0.00", "Se 1.67 4.68 1.64", "Se 1.63 4.73 -1.67", "Mo -1.67 -2.89 -0.21", "Se 0.00 -3.60 1.54", "Se 0.00 -3.84 -1.81", "Mo 1.67 -2.88 -0.21", "Se -4.93 -0.96 1.61", "Se -4.98 -0.91 -1.74", "Mo -3.38 0.04 -0.09", "Se -1.49 -0.77 -1.32"], "landing_from_above": ["Ag -1.16 -0.84 1.50", "Mo 3.35 0.05 -0.05", "Se 4.93 -0.97 1.63", "Se 4.94 -0.90 -1.71", "Se -3.27 1.80 1.60", "Se -3.22 1.94 -1.70", "Se 1.35 -0.70 -1.15", "Mo -1.65 2.89 0.03", "Se -0.02 1.51 1.16", "Se -1.67 4.74 1.68", "Se -1.61 4.74 -1.67", "Mo 1.70 2.83 0.03", "Se 3.32 1.86 1.68", "Se 3.27 1.94 -1.70", "Mo 0.01 5.67 0.01", "Se 1.68 4.71 1.67", "Se 1.63 4.71 -1.65", "Mo -1.71 -2.89 -0.23", "Se -0.02 -3.58 1.54", "Se 0.01 -3.81 -1.81", "Mo 1.68 -2.86 -0.17", "Se -4.90 -0.99 1.58", "Se -4.99 -0.94 -1.76", "Mo -3.32 -0.05 -0.14", "Se -1.66 -0.91 -1.71"], "landing_from_below": ["Ag 0.00 1.44 -1.74", "Mo 3.40 -0.01 -0.12", "Se 4.93 -0.98 1.61", "Se 5.01 -0.93 -1.76", "Se -3.29 1.81 1.63", "Se -3.25 1.95 -1.70", "Se 1.56 -0.80 -1.46", "Mo -1.64 2.85 0.01", "Se 0.00 1.57 1.32", "Se -1.66 4.72 1.67", "Se -1.61 4.74 -1.66", "Mo 1.64 2.85 0.01", "Se 3.29 1.81 1.63", "Se 3.25 1.95 -1.71", "Mo 0.00 5.69 0.01", "Se 1.66 4.72 1.67", "Se 1.61 4.74 -1.66", "Mo -1.65 -2.88 -0.24", "Se 0.00 -3.59 1.52", "Se 0.00 -3.86 -1.84", "Mo 1.65 -2.88 -0.24", "Se -4.93 -0.98 1.61", "Se -5.01 -0.93 -1.76", "Mo -3.40 -0.01 -0.12", "Se -1.56 -0.79 -1.46"], "deepest_minimum": ["Ag -0.05 0.21 -0.21", "Mo 3.33 -0.06 -0.17", "Se 4.89 -0.99 1.58", "Se 5.00 -0.94 -1.77", "Se -3.28 1.75 1.61", "Se -3.17 1.96 -1.65", "Se 1.64 -0.89 -1.74", "Mo -1.60 2.90 0.13", "Se 0.01 1.80 1.67", "Se -1.67 4.78 1.74", "Se -1.58 4.72 -1.61", "Mo 1.61 2.90 0.10", "Se 3.28 1.77 1.61", "Se 3.18 1.97 -1.67", "Mo 0.00 5.71 0.07", "Se 1.68 4.77 1.73", "Se 1.59 4.74 -1.62", "Mo -1.72 -2.87 -0.25", "Se -0.02 -3.55 1.47", "Se 0.00 -3.83 -1.84", "Mo 1.72 -2.87 -0.25", "Se -4.89 -1.00 1.59", "Se -5.02 -0.94 -1.78", "Mo -3.35 -0.08 -0.17", "Se -1.68 -0.91 -1.78"], "top_of_the_path": ["Ag -0.02 0.96 -1.08", "Mo 3.38 -0.03 -0.15", "Se 4.91 -0.98 1.59", "Se 5.02 -0.93 -1.77", "Se -3.29 1.77 1.62", "Se -3.22 1.97 -1.68", "Se 1.67 -0.89 -1.68", "Mo -1.64 2.91 0.08", "Se 0.00 1.67 1.45", "Se -1.67 4.77 1.72", "Se -1.60 4.75 -1.63", "Mo 1.65 2.89 0.07", "Se 3.29 1.78 1.63", "Se 3.23 1.97 -1.68", "Mo 0.00 5.70 0.05", "Se 1.67 4.76 1.72", "Se 1.60 4.74 -1.63", "Mo -1.68 -2.89 -0.26", "Se -0.01 -3.56 1.49", "Se 0.00 -3.86 -1.85", "Mo 1.68 -2.89 -0.25", "Se -4.91 -0.98 1.58", "Se -5.03 -0.93 -1.78", "Mo -3.38 -0.04 -0.17", "Se -1.68 -0.91 -1.71"]}, "run_times": ["relaxation with r²SCAN+rVV10 in our DFT code (3 atoms): 7 s on 8 vCPUs (AMD EPYC).", "starting structures, relaxed by the learned potential PET-MAD-S 1.6 (77 atoms): 65 s on 4 vCPUs (AMD EPYC).", "r²SCAN+rVV10 relaxations in our DFT code, with searches for lower electronic states, 33 runs (77 to 78 atoms): 201 to 1,314 s each on 16 vCPUs (AMD EPYC, Intel Xeon).", "a search for resting places and paths, by the learned potential PET-MAD-S 1.6 (78 atoms): 336 s on 8 vCPUs (AMD EPYC).", "r²SCAN+rVV10 climbing elastic band in our DFT code, with a search for lower electronic states at its top, 2 runs (78 atoms): 1,951 to 3,950 s each on 16 vCPUs (AMD EPYC).", "single points in our DFT code, with searches for lower electronic states, by r²SCAN+rVV10, rev-vdW-DF2, RPBE, 6 runs (1 to 78 atoms): 30 to 2,872 s each on 16 vCPUs (AMD EPYC).", "HSE06+rVV10 single point in our DFT code, started from r²SCAN+rVV10's, with searches for lower electronic states, 5 runs (77 to 78 atoms): 83 to 182 s each on one H200.", "single points in our DFT code, with searches for lower electronic states, by r²SCAN+rVV10 (77 atoms): 560 s on 16 vCPUs (AMD EPYC).", "HSE06+rVV10 single point in our DFT code, started from r²SCAN+rVV10's, with searches for lower electronic states (1 atoms): 14 s on one H100.", "r²SCAN+rVV10 relaxation of the solid metal in our DFT code (1 atoms): 7 s on 8 vCPUs (AMD EPYC)."]}